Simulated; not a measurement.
{"formula": "CaCuP", "space_group": "P6_3/mmc", "property": "point defect", "of": {"defect": "Sm on Ca's site"}, "method": {"name": "HSE06 supercell at one k-point, with the atoms held where r²SCAN left them after a search in PBEsol, and corrected for its size, with the 4f electrons of Sm held in the core, as many as Sm³⁺ has", "program": "VASP 6.6.1, with our DFT code for the band gap and the permittivities, our DFT code for the step to the valence-band top, and pydefect 0.10.1 for the correction", "known_error": "This sort of defect wasn't checked systematically, but donors' levels deeper than 0.1 eV were 0.3 eV from measured ones on average, and anion vacancies' 0.5 eV; any level at which the 4f shell of Sm gains or loses an electron is missing, and so is any charge that needs one; those tests had no host whose gap r²SCAN closes. Any check of this hybrid's levels against measurement, here or in the notes, used r²SCAN's step from the supercell's highest filled level to the valence-band top. None was repeated with the hybrid's own step, which is used here. That step is calculated in our DFT code, and is taken to be the same in VASP."}, "notes": ["Charges from +1 to −1 were calculated, in a supercell of 48 atoms whose images lie 10.5 Å apart. There, at one mean-value k-point, away from Γ, VASP relaxed nine defect structures with PBEsol, and then, with r²SCAN, the best at each charge that the defect held. A relaxation stops, often at its first step in the second functional, once it is predicted to gain under 4 meV more in the first or 8 meV in the second, and that gain is counted. One that runs out of steps may have up to 50 meV left. The size correction (after Kumagai and Oba) uses a static permittivity of 16.1 to 19.3 by axis, from our DFT code's perturbation theory with r²SCAN. That functional gives this crystal next to no gap, so the permittivity is a rough one, from a coarse k-mesh that avoids the points of high symmetry, and with the response to a field in HSE06.", "Each charge's spin was chosen in PBEsol, at a k-point that splits degenerate levels, so a higher one may be the true one. Only the nearest neighbours are listed, so longer bonds may be left out."], "caution": "Some of these results are doubtful; see the notes after them.", "structure": {"cell": {"a": 4.01, "c": 7.895}, "sites": [["Ca", "2a", 0, 0, 0], ["Cu", "2c", "1/3", "2/3", 0.25], ["P", "2d", "1/3", "2/3", 0.75]], "relaxed_in": "r²SCAN", "starting_structure": "a calculated one from the Materials Project"}, "values": {"host_band_gap_eV": 0.41, "stable_charges": [1, 0], "further_charges_may_be_stable": true, "transition_levels": [{"charges": "+1/0", "above_valence_band_eV": null, "below_conduction_band_eV": null}]}, "ground_state": {"method": "r²SCAN", "program": "our DFT code", "energy_above_hull_meV_per_atom": 0, "magnetic_order": "none"}, "notes_on_the_results": {"notes": ["VASP then ran HSE06 on three of the defect's structures and on the perfect cell, with the atoms held. Those are the states that were stable in r²SCAN or might become so, and the hybrid hasn't tested any other charge. The valence-band top is the perfect cell's highest level, moved by HSE06's own step from its k-point to the true top, and the gap of 0.4 eV is HSE06's by our DFT code. The step from the perfect cell's highest filled level to the valence-band top is 0.69 eV, by two HSE06 runs in our DFT code on r²SCAN's structures: the perfect supercell at its one k-point, and the crystal's own cell on a k-mesh. Having only one k-point shifts that level, usually downwards through the exact exchange, and counting the step from it cancels that error.", "A carrier is widely spread in the hybrid. In so small a cell its exchange with itself and the size correction then make its level too deep, so that isn't settled.", "A charge of −1 isn't counted, since its last carriers are probably the band's own, which only so small a cell holds near the defect.", "As the Fermi level rises through the gap, the defect's charge seems to go from +1 to 0, then −1. (+1/0) isn't settled, and came out 0.15 eV above the valence-band top and 0.27 eV below the conduction-band bottom. (0/−1) isn't settled, and came out 0.31 eV above the valence-band top and 0.10 eV below the conduction-band bottom.", "Counting from the valence-band top, the study from r²SCAN's energies, in the same gap, has (+1/0) at 0.26 eV.", "At a charge of +1, it has 6 P at 3.00 Å, 6 Cu at 3.03 Å and 8 Ca at 3.95 to 4.04 Å, where Ca had 6 Cu at 3.04 Å, 6 P at 3.04 Å and 8 Ca at 3.95 to 4.01 Å. At a charge of 0, with one unpaired electron and 32% of the atoms' spin on one Sm, it has 6 P at 3.01 Å, 6 Cu at 3.03 Å and 8 Ca at 3.95 to 4.02 Å, where Ca had 6 Cu at 3.04 Å, 6 P at 3.04 Å and 8 Ca at 3.95 to 4.01 Å. At a charge of −1, with two unpaired electrons and 32% of the atoms' spin on one Sm, it has 6 Cu at 3.04 Å, 6 P at 3.05 Å and 8 Ca at 3.98 Å, where Ca had 6 Cu at 3.04 Å, 6 P at 3.04 Å and 8 Ca at 3.95 to 4.01 Å.", "At a charge of 0 and −1 a carrier has a wide orbital, which in so small a cell gains up to 0.15 eV too much by exchange with itself, so it may be bound that much less.", "The 4f electrons of Sm are held in the core, so any band edge, level or trapping that they would bring is left out. At a charge of −1 the extra electrons spread widely from each of the search's usual starting structures that settled in PBEsol, whose conduction band lies too low. So four distorted starting structures were relaxed again at a k-point where that band lies 0.12 eV higher. None gave a settled structure with those electrons localised in the gap. A DX centre isn't ruled out.", "The remaining notes are on the crystal's structure and ground state.", "The ground state's bands, in r²SCAN, touch or overlap only slightly, and that functional can close a real gap."]}, "run_times": {"this_property": ["Our DFT code, r²SCAN single point (6 atoms, 108 k-points): 5 s on 4 vCPUs (AMD EPYC).", "Our DFT code, HSE06 single point with band energies (6 atoms, 196 k-points, bands at 2 k-points): 32 s on 16 vCPUs (AMD EPYC).", "Our DFT code, r²SCAN single point with band energies (6 atoms, 196 k-points, bands at 4 k-points): 7 s on 4 vCPUs (AMD EPYC).", "Our DFT code, r²SCAN DFPT permittivity and Born charges with their ground state (6 atoms, 108 k-points): 2.4 min on 4 vCPUs (AMD EPYC).", "Our DFT code, HSE06 DFPT permittivity and Born charges with their ground state (6 atoms, 108 k-points): 12 min on 16 vCPUs (AMD EPYC).", "Our DFT code, r²SCAN DFPT Γ-point phonons with their ground state (6 atoms, 108 k-points): 7.9 min on 4 vCPUs (AMD EPYC).", "pydefect, finite-size charge corrections, 11 runs: 2 to 3 s each on 4 vCPUs, summing to 25 s.", "Our DFT code, HSE06 single point of the perfect supercell for the step to the valence-band top (48 atoms, 1 k-point): 58 s on 16 vCPUs (Intel Xeon).", "Our DFT code, HSE06 single point with band edges for the step to the valence-band top (6 atoms, 196 k-points): 51 s on 16 vCPUs (Intel Xeon).", "Its runs, timed or not, include those on the perfect crystal, and the semilocal search for the defect's structures."]}}